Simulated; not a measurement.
{"formula": "Ta3W2Mo", "space_group": "Cmmm", "property": "electric field gradients and quadrupole couplings", "method": {"name": "r²SCAN", "program": "dft", "known_error": "In our tests on 74 crystals, 83 quadrupole couplings of various elements lay typically 10% from the measured ones, and within 25% four times in five, though small ones can be far off."}, "notes": ["Spin–orbit coupling is left out, which can move the gradients at and beside Ta and W. In our tests it moved some heavy elements' by next to nothing, and Bi's in Bi₂Se₃ by over half."], "caution": "Some of these results are doubtful; see the notes after them.", "structure": {"cell": {"a": 4.566, "b": 13.696, "c": 6.421}, "sites": [["Ta", "4k", 0, 0, 0.2504], ["Ta", "8n", 0, 0.333, 0.251], ["W", "2b", 0.5, 0, 0], ["W", "2c", 0.5, 0, 0.5], ["W", "4i", 0, 0.1668, 0], ["Mo", "4j", 0, 0.1661, 0.5]], "relaxed_in": "r²SCAN", "starting_structure": "a calculated one from the Alexandria database"}, "values": {"sites": null}, "ground_state": {"method": "r²SCAN", "program": "dft", "energy_above_hull_meV_per_atom": 11, "magnetic_order": "none"}, "notes_on_the_results": {"notes": ["The gradients are for atoms at rest. Vzz is the tensor's principal value of largest size, in 10²¹ V/m², and η its asymmetry. C_Q is the size of eQVzz/h, for ⁹⁵Mo, which has spin 5/2 and Q = −22 mb (Stone, IAEA, INDC(NDS)-0833, 2021). A site's number counts its element's sites in the structure's order. None is given as a value, since a gradient at Mo didn't settle.", "The gradient at Mo didn't settle, since its Vzz of about −0.18 changes by 0.72 on a coarser mesh of k-points.", "Vzz at other sites: Ta1 +2.52, Ta2 −1.84, W1 −1.15, W2 −1.19, W3 −0.30. Vzz at Ta and W is unsure, since it changes much with the k-points.", "At another element's site that isn't called unsure, a coarser mesh of k-points may change the gradient by up to a quarter, or by 0.04 × 10²¹ V/m² where it is small."]}, "run_times": {"this_property": ["r²SCAN single point with electric field gradients (12 atoms, 960 k-points): 21 s on 16 vCPUs (Intel Xeon).", "r²SCAN single point with electric field gradients (12 atoms, 432 k-points): 32 s on 4 vCPUs (Intel Xeon).", "Together these used 7.7 vCPU-minutes."]}}